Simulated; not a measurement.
{"formula": "Mg6Se5S", "space_group": "C2/m", "property": "point defect", "of": {"defect": "Mg vacancy", "site": ["Mg", "8j", 0.2447, 0.3375, 0.7469]}, "method": {"name": "HSE06 supercell at one k-point, with the atoms held where r²SCAN left them after a search in PBEsol, and corrected for its size", "program": "VASP 6.6.1, with our DFT code for the band gap and the permittivities, and pydefect 0.10.1 for the correction", "known_error": "This sort of defect wasn't checked systematically, but donors' levels deeper than 0.1 eV were 0.3 eV from measured ones on average, and anion vacancies' 0.5 eV; it binds localised holes less deeply than our study in r²SCAN, by up to 2 eV in the widest gaps."}, "notes": ["At a charge of 0 or above, the vacancy's holes can bond the anions around it in many ways. So further starting structures brought those anions together, or moved one towards the empty site. The most promising new structures, if any, were also relaxed in r²SCAN, and count where it finds them clearly lower. A still lower one isn't ruled out.", "The remaining notes are on the crystal's structure and ground state.", "The gap in r²SCAN is typically 20 to 30% too narrow, by our tests."], "caution": "Some of these results are doubtful; see the notes after them.", "structure": {"cell": {"a": 6.65, "b": 11.519, "c": 6.648, "beta": 109.47}, "sites": [["Mg", "4i", 0.2573, 0, 0.7463], ["Mg", "8j", 0.2447, 0.3375, 0.7469], ["Se", "2a", 0, 0, 0], ["Se", "4g", 0, 0.3331, 0], ["Se", "4h", 0, 0.1669, 0.5], ["S", "2d", 0, 0.5, 0.5]], "relaxed_in": "r²SCAN", "starting_structure": "a calculated one from the Alexandria database"}, "values": {"host_band_gap_eV": 2.78, "stable_charges": null, "transition_levels": [{"charges": "+2/-2", "above_valence_band_eV": null, "below_conduction_band_eV": null}]}, "ground_state": {"method": "r²SCAN", "program": "our DFT code", "energy_above_hull_meV_per_atom": 16, "magnetic_order": "none"}, "notes_on_the_results": {"notes": ["Charges from +2 to −2 were calculated, in a supercell of 48 atoms whose images lie 10.2 Å apart. There, at one mean-value k-point, away from Γ, VASP relaxed 43 defect structures with PBEsol, and then, with r²SCAN, the best at each charge that the defect held. A relaxation stops, often at its first step in the second functional, once it is predicted to gain under 4 meV more in the first or 8 meV in the second, and that gain is counted. One that runs out of steps may have up to 50 meV left. The size correction (after Kumagai and Oba) uses a static permittivity of 17.1 to 17.2 by axis. Of two sites it is on the one that is lowest at a charge of −2, by 0.02 eV in PBEsol. Its other charges were started only there, and on another site its levels may differ.", "VASP then ran HSE06 on four of the defect's structures and on the perfect cell, with the atoms held. Those are the states that were stable in r²SCAN or might become so, and the hybrid hasn't tested any other charge. The valence-band top is the perfect cell's highest level, moved by r²SCAN's step from its k-point to the true top, and the gap of 2.8 eV is HSE06's by our DFT code.", "As the Fermi level rises through the gap, the defect's charge seems to go from +2 to −2. (+2/−2) isn't settled: at a charge of −1, the study in r²SCAN, with self-interaction taken out, traps its hole, and the hybrid binds it less than that study does, and by under 0.6 eV if at all, on a structure from that study. Whatever that state's energy, the charges 0 and −2 cross 0.49 eV above the valence-band top and 2.29 eV below the conduction-band bottom. The charge of +2 may not be stable at all, since the state at a charge of −1 may lie lower.", "Counting from the valence-band top, the study from r²SCAN's energies, in the same gap, has (+2/−1) at 0.46 eV; (−1/−2) at 0.65 eV. That study's energy at a charge of −1 isn't plain r²SCAN's, whose self-interaction tends to spread a carrier. The trapped hole's energy is taken from its orbital, as calculated in the same structure without that carrier.", "At a charge of −2, its nearest S (at first 2.66 Å away) moves about 0.15 Å outwards, and its 5 nearest Se (at first 2.70 to 2.77 Å away) move about 0.05 Å outwards. At a charge of +2, one Se atom nearby moves 2.3 Å, into the empty site, and then has 4 Se at 2.68 Å.", "With self-interaction taken out, the study in r²SCAN traps a hole 0.65 eV from the valence-band top, at a charge of −1. Methods can differ by half an eV or more on such a carrier, even on one structure.", "These further numbers aren't settled. A state at a charge of −1 isn't counted, since a carrier is bound less than in r²SCAN with its self-interaction taken out. If it is counted, then by HSE06's own states, at +2, 0, −1 and −2, the metastable (−1/−2) lies 0.33 eV above the valence-band top, and (+2/−2) lies 0.49 eV above the valence-band top. The energy of so spread a hole depends on the cell. At its one k-point, the perfect crystal's highest filled level lies 0.05 eV below the valence-band top, and the hole gains up to 0.14 eV by exchange with itself.", "At a charge of +2 it has in effect become Se on Mg's site beside a vacancy of Se. No barrier to that change was calculated, so a plain vacancy may persist, with other levels. Only the nearest neighbours are listed, so longer bonds may be left out.", "HSE06 often makes so wide a gap too narrow, by a few tenths of an eV or, in the widest, by over 2 eV, so levels may lie further from one edge or both than is given, and one just inside the true gap may be missed."]}, "run_times": {"this_property": ["Our DFT code, r²SCAN single point (12 atoms, 36 k-points): 6 s on 4 vCPUs (AMD EPYC).", "Our DFT code, HSE06 single point with band energies (12 atoms, 36 k-points, bands at 2 k-points): 66 s on 16 vCPUs (AMD EPYC).", "Our DFT code, r²SCAN single point with band energies (12 atoms, 100 k-points, bands at 4 k-points): 13 s on 4 vCPUs (AMD EPYC).", "Our DFT code, r²SCAN DFPT Γ-point phonons, permittivity and Born charges with their ground state (12 atoms, 4×4×4 k-mesh, further k-points of its own for the field's response): 51 s on 16 vCPUs (AMD EPYC).", "pydefect, finite-size charge corrections, 35 runs: 2 to 4 s each on 4 vCPUs, summing to 81 s.", "Its runs, timed or not, include those on the perfect crystal, and the semilocal search for the defect's structures."]}}